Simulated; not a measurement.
{"formula": "CdZnSe2", "space_group": "Pnma", "property": "band gap", "method": {"name": "HSE06, without phonons or spin–orbit coupling, but for the values that name the coupling", "program": "dft", "known_error": "In our tests on 150 semiconductors to which it gave 1 to 4 eV, HSE06 missed the measured gap by 0.3 eV on average, and was up to about 1 eV too narrow in ionic ones."}, "structure": {"cell": {"a": 6.739, "b": 3.949, "c": 14.593}, "sites": [["Cd", "4c", 0.1737, 0.25, 0.0909], ["Zn", "4c", 0.3036, 0.25, 0.8374], ["Se", "4c", 0.163, 0.25, 0.6846], ["Se", "4c", 0.2877, 0.25, 0.4305]], "relaxed_in": "r²SCAN+rVV10", "starting_structure": "a calculated one from the Alexandria database"}, "values": {"band_gap_eV": 1.57, "gap_type": "direct", "valence_top_at": "Γ", "conduction_bottom_at": "Γ", "least_direct_gap_eV": 1.57, "band_gap_with_spin_orbit_eV": 1.56}, "measured": ["Measured on ZnCdSe2 (alloy, F-43m): band gap 2.1 eV (experimental value quoted from Adachi's 2009 compilation)."], "ground_state": {"method": "r²SCAN+rVV10", "program": "dft", "energy_above_hull_meV_per_atom": 85, "band_gap_eV": 1.11, "magnetic_order": "none"}, "notes_on_the_results": {"notes": ["The gap with spin–orbit coupling is HSE06's, less the 0.01 eV that the coupling takes from the gap in r²SCAN on this structure.", "The remaining notes are on the crystal's structure and ground state.", "Another structure of this formula, one built by analogy in space group I-42d, lies 81 meV per atom below the crystal."]}, "run_times": {"this_property": ["HSE06 single point with band energies (16 atoms, 40 k-points, bands at 2 k-points): 39 s on 32 vCPUs (AMD EPYC).", "r²SCAN single point, 2 runs (16 atoms): 16 s (24 k-points) and 39 s (112 k-points) on 4 vCPUs (AMD EPYC).", "r²SCAN single point with band energies (16 atoms, 24 k-points, bands at 57 k-points): 14 s on 16 vCPUs (AMD EPYC).", "r²SCAN single point with band energies (16 atoms, 24 k-points, bands at 4 k-points): 17 s on 4 vCPUs (AMD EPYC).", "r²SCAN+SOC single point with band energies (16 atoms, 24 k-points, with a search for the band edges over many further k-points): 39 s on 16 vCPUs (AMD EPYC).", "Together these used 40 vCPU-minutes.", "Of these, the runs added for a study of the band edges with spin–orbit coupling (methods run: r²SCAN, r²SCAN+SOC) used 19 vCPU-minutes.", "A calculation may also rest on runs that weren't added for it."]}}